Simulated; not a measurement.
{"formula": "SrCo4Sb12", "space_group": "Im-3", "property": "orbital make-up of the electronic states", "method": {"name": "r²SCAN, with Löwdin's projections of the states", "program": "our DFT code", "known_error": "In our tests on 61 crystals, our DFT code and VASP agreed within 0.05 eV on a centre and 1 point on a share nine times in ten, but another choice of orbitals often changes a share by 10 to 60% of itself, and typically moves a centre by 0.1 eV, or by 0.3 for an early metal's d and 0.7 for a metal's p."}, "notes": ["Our DFT code projects the states on free atoms' orbitals, made orthogonal by Löwdin's method, and our own script averages over energy, so counts and shares are approximate.", "A shell's centre is the mean energy of the middle 80% of its filled states, over all its element's atoms, and its marks are the means around their 10% and 90% points. Its count includes its share of the bonds, so a formally empty shell has one too.", "Energies are from the Fermi level, and states are counted down to −12 eV, or −17 for Sb 5s and Sb 5p. A shell may have gaps between its marks, so its centre is a mean and needn't be a level. Weight in a distant band can pull a mark far out, and the centre too.", "Densities of states are of both spins, and are converged to about 5%, except beside narrow peaks and in dips. Those at the Fermi level are averaged over about 0.1 eV, so beside a steep edge they take in its tail.", "The rest of the states lies in shells that aren't named, such as most elements' outer s, or in no orbital, as between the atoms. Most metals' empty p shells aren't projected on, so their neighbours' counts and shares take in part of that weight.", "The empty d shell of Sr is projected on for the shares, and not for the counts.", "The d shell of Sr is wide enough to take in part of the neighbours' states, so its weight at the Fermi level can be too high.", "These states are calculated without spin–orbit coupling, which would split Sb 5p.", "The remaining notes are on the crystal's structure and ground state.", "r²SCAN puts the magnetic metals Cr, Fe and Co too low in energy beside many of their compounds, so one that has been made can seem unstable, most of all where that element is among its competing phases.", "r²SCAN can give a metal moments that are too large, or that the real one lacks, and can choose the wrong order."], "structure": {"cell": {"a": 9.179}, "sites": [["Sr", "2a", 0, 0, 0], ["Co", "8c", 0.25, 0.25, 0.25], ["Sb", "24g", 0, 0.1612, 0.338]], "relaxed_in": "r²SCAN", "starting_structure": "a calculated one from the Alexandria database"}, "values": {"filled_shells": {"Co 3d": {"electrons_per_atom": 8.0, "centre_eV": -2.15, "lower_mark_eV": -3.7, "upper_mark_eV": -1.2}, "Sb 5s": {"electrons_per_atom": 1.7, "centre_eV": -9.82, "lower_mark_eV": -12.2, "upper_mark_eV": -5.2}, "Sb 5p": {"electrons_per_atom": 3.4, "centre_eV": -3.68, "lower_mark_eV": -7.7, "upper_mark_eV": -1.5}}, "states_at_the_fermi_level_per_eV_per_atom": 0.33, "mean_states_per_eV_per_atom_in_ranges_from_the_fermi_level": {"−1.5 to 0 eV": 0.45, "−0.3 to 0 eV": 0.24, "0 to 0.3 eV": 0.48, "0 to 1.5 eV": 0.6}, "shares_at_the_fermi_level_percent": {"Sb 5p": 43, "Co 3d": 35, "Sb 5s": 13, "Sr 4d": 3, "the rest": 6}, "states_at_the_fermi_level_per_eV_per_atom_of_its_element": {"Sr 4d": 0.17, "Co 3d": 0.49, "Sb 5s": 0.062, "Sb 5p": 0.2}}, "ground_state": {"method": "r²SCAN", "program": "our DFT code", "energy_above_hull_meV_per_atom": 44, "magnetic_order": "ferromagnetic"}, "notes_on_the_results": {"notes": ["Within 1.5 eV of the Fermi level the density of states, per eV and atom and averaged over about 0.1 eV, is highest (1.39) at the lower end of that range. Within 1.5 eV of the Fermi level it is lowest (0.003) at −0.70 eV."]}, "run_times": {"this_property": ["Our DFT code, r²SCAN single point with density of states, 2 runs (17 atoms, 6×6×6 k-mesh, 10×10×10 k-mesh for the density of states, spin-polarised): 96 s to 1.8 min each on 16 vCPUs (Intel Xeon).", "Of these, the runs added for the analysis of the shells (methods run: r²SCAN) used 29 vCPU-minutes.", "Of these, the runs added for the analysis of the Fermi level (methods run: r²SCAN) used 26 vCPU-minutes.", "A calculation may also rest on runs that weren't added for it."]}}